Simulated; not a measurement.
{"step": "Ru(CH3NC(CH3)NCH2)* → Ru* + CH3NC(CH3)NCH2*", "face": "CsCl-type RuSi(110)", "about": "Part of a network of reactions for the thermal atomic layer deposition of RuSi on itself. The slab was cut from the crystal at rev-vdW-DF2's lattice (a = 2.931 Å), and is 6.3 Å thick, with its lowest 50% of atoms held and Ru and Si outermost. In rev-vdW-DF2 it had the lowest surface energy of 8 endings of 5 low-index faces that aren't polar, each in its smallest cell, at chemical potentials midway between those of the film's equilibria with its two neighbouring solids. In rev-vdW-DF2's tests of this slab with Cl, CO and an adatom, a finer k-mesh than the energies' moved an energy of adsorption by up to 0.03 eV (1.5%), a wider cell (where the site was the same) by 0.02 eV (1.1%), and more held layers by 0.04 eV (2.2%), where the percentages are of those energies' mean size. The film is taken to be this form of the crystal, though it may grow in another, or be amorphous.", "method": "Plane-wave PAW DFT in our DFT code. rev-vdW-DF2 made the structures and vibrations, from starts that learned potentials proposed, and r²SCAN+rVV10, optB88-vdW and RPBE are single points on those structures. optB88-vdW is close kin to rev-vdW-DF2, so their agreement shows little, and RPBE has no dispersion, so it binds large fragments too weakly. A star marks what is adsorbed. Each fragment is alone in its cell on a clean face, where a film that grows is crowded and rough. Energies are electronic, with no zero-point energy unless they say so. The slab is Ru32Si32, with its lowest 32 atoms held, in a cell of 0.97 nm² by 25 Å, with a dipole correction. Its k-mesh is 2×2 shifted for structures and 3×3 for energies, which are extrapolated from a Gaussian smearing of 0.2 eV. Each energy had a search for lower electronic states. rev-vdW-DF2's also tested for a magnet, and the other methods have spin only where it found one. Wavenumbers are with the slab held still, so by the reduced mass the stretch of a bond to one of its atoms is too low, by up to about half where that atom is much the lighter. Reactants and products are each at their lowest found, and apart, from runs that aren't among those timed here. Atoms count as bonded within 1.22 times the sum of their covalent radii plus 0.1 Å, and hollows of different stacking aren't told apart.", "search": "The learned potential PET-MAD began 32 scans, and refined the lowest, which it also tried at 24 other places. Another learned potential climbed from 32 copies of the lowest tops. DFT tried 2 of the lowest paths, and a lower one may exist. Moves between sites and conformers are taken to be faster than the step. One calculator jumped between all these structures, which is the likely cause of any warning on its trajectory's energy.", "known_errors": ["Against 15 barriers of small molecules on Ru, Rh, Ir and NiAl, derived from measurements (three are those of functionals that match molecular beams, one of them RPBE), the mean absolute error was 0.41 eV (46% of the mean size) in rev-vdW-DF2, 0.50 (55%) in r²SCAN+rVV10, 0.35 (39%) in optB88-vdW and 0.16 (18%) in RPBE. On average rev-vdW-DF2 put the 7 from the gas 0.56 eV (77%) too low, the 5 splittings on the surface 0.29 eV (31%) too low and the 3 recombinations 0.28 eV (22%) too high. In rev-vdW-DF2, 29 differences between them of over 0.2 eV (0.87 on average) were 58% off, and 86% had the right sign. So rev-vdW-DF2 missed our pass mark (0.2 eV and 25%, with differences under 50% off and 85% right in sign). RPBE met it. Trends between faces are barely tested. No measured case had a halogen, a precursor or a large ligand, or was on Mo or a silicide.", "In all 26 whole reactions that were checked against tabulated enthalpies (of metal halides, carbonyls and RuO₄), all four methods put the way from the gaseous precursor to the film too far uphill, by a mean 1.6 to 1.9 eV a molecule (47% to 57% of the mean size). Their spread doesn't show this error, and how it's shared among the steps is unknown.", "A random 162 steps were searched again on PET-MAD alone, about three times as hard and from another seed. In rev-vdW-DF2 its top was over 0.1 eV lower (about 14% of a typical barrier) in 24, and that much higher in 11. Only 10 of the lower ones were converged saddles that lead to the products, and those were at most 0.5 eV lower.", "As a test of the program alone, VASP made r²SCAN+rVV10 single points on the same structures for 1099 steps of smaller fragments without spin. Its barriers differed from our DFT code's by a mean 0.004 eV (0.6% of their mean size), and by at most 0.03."], "outcome": "The top is a saddle that was converged on DFT's forces, with a negative curvature along its mode. DFT relaxations from its two sides gave the structures before and after it. Those could stop at 0.05 eV/Å, so either may be a shelf and no true minimum. The saddle's mode hardly changes the reacting Ru–C distance, so it's mainly another motion, such as a turn, a slide or an approach to the slab.", "top_above_the_reactants_eV": {"rev-vdW-DF2": 1.43, "r²SCAN+rVV10": 1.45, "optB88-vdW": 1.39, "RPBE": 1.32, "range": "0.13 eV, 9% of their mean size (0.06 eV without RPBE)"}, "reaction_energy_eV": {"rev-vdW-DF2": 0.64, "r²SCAN+rVV10": 0.65, "optB88-vdW": 0.51, "RPBE": 0.44, "range": "0.21 eV, 38% of their mean size (0.14 eV without RPBE)", "signs": "agree"}, "rates": {"about": "By transition-state theory, at kT/h over the highest in free energy of the top and the two sides, with no tunnelling, diffusion or count of equivalent paths. Where two fragments meet, a constant is per site, and is to be multiplied by both coverages. The adsorbate's atoms vibrate harmonically on a rigid slab, with imaginary modes and those under 50 cm⁻¹ raised to that, which understates the entropy of what is loosely bound.", "°C": [200, 300, 400], "forward": {"rev-vdW-DF2_zero_point_change_to_the_top_eV": -0.06, "rev-vdW-DF2_prefactor_over_the_top_at_300_°C_per_s": "6.0e+13", "log10_rate_constant_per_s": {"rev-vdW-DF2": [-1.0, 1.7, 3.5], "r²SCAN+rVV10": [-1.2, 1.5, 3.4], "optB88-vdW": [-0.5, 2.1, 3.9], "RPBE": [0.3, 2.7, 4.4], "range": [1.5, 1.2, 1.0], "range_without_RPBE": [0.7, 0.6, 0.5]}}, "backward": {"rev-vdW-DF2_zero_point_change_to_the_top_eV": -0.04, "rev-vdW-DF2_prefactor_over_the_top_at_300_°C_per_s": "2.0e+13", "log10_rate_constant_per_s": {"rev-vdW-DF2": [5.3, 6.7, 7.8], "r²SCAN+rVV10": [5.2, 6.7, 7.7], "optB88-vdW": [4.3, 5.9, 7.1], "RPBE": [4.4, 6.0, 7.1], "range": [1.0, 0.8, 0.7], "range_without_RPBE": [1.0, 0.8, 0.7]}}}, "in_rev-vdW-DF2": {"apart": {"Ru(CH3NC(CH3)NCH2)*": "Ru to 2 Ru and 2 Si; N to 1 Ru (×2)", "Ru*": "Ru to 2 Ru and 2 Si", "CH3NC(CH3)NCH2*": "C to 1 Ru; N to 1 Ru; N to 1 Si"}, "along_the_path": {"before": {"eV_against_the_top_on_the_structures_mesh": -0.92, "parting_Ru1–C2_Å": 2.13, "bonded": "Ru to 2 Ru and 2 Si; N to 1 Ru (×2)"}, "top": {"eV_against_the_top_on_the_structures_mesh": 0.0, "parting_Ru1–C2_Å": 3.68, "bonded": "Ru to 2 Ru and 2 Si; N to 1 Ru (×2)"}, "after": {"eV_against_the_top_on_the_structures_mesh": -0.37, "parting_Ru1–C2_Å": 3.67, "bonded": "Ru to 2 Ru and 2 Si; C to 1 Ru; N to 1 Ru (×2)"}}, "at_the_top": {"bonds_to_the_slab_Å": {"Ru1–Si(s)": [2.25, 2.26], "Ru1–Ru(s)": [2.57, 2.78], "N5–Ru(s)": [2.16], "N11–Ru(s)": [2.13]}, "own_bonds_Å": {"C2–N5": 1.32, "N5–C6": 1.38, "C6–C7": 1.51, "C6–N11": 1.32, "N11–C12": 1.47}, "bader_charge_e": -0.98, "bader_charges_e": {"Ru1": -0.78, "C2": 0.49, "N5": -1.18, "C6": 0.98, "C7": 0.02, "N11": -1.07, "C12": 0.31}, "work_function_eV": {"clean": 5.14, "with_it": 3.5}, "d_band_centre_of_the_bonded_atoms_when_clean_eV": -1.33, "moment_of_the_cell_μB": 0.47, "largest_move_of_a_slab_atom_Å": 0.25, "wavenumbers_cm-1": "235i 48 79 92 104 107 121 142 169 193 227 240 305 372 417 495 538 593 641 807 839 979 1000 1048 1067 1104 1138 1260 1347 1369 1384 1407 1420 1436 1447 1464 1506 2903 2937 2941 2967 2992 3014 3049 3056", "structure_Å": "Ru1 0.00 0.00 1.50; C2 -0.88 3.39 2.61; H3 -1.53 3.85 3.37; H4 -1.11 2.38 2.26; N5 0.18 4.01 2.12; C6 0.76 5.07 2.77; C7 0.62 5.14 4.27; H8 -0.13 5.90 4.55; H9 0.29 4.17 4.67; H10 1.56 5.42 4.76; N11 1.47 5.96 2.10; C12 2.13 7.00 2.90; H13 2.67 7.68 2.23; H14 1.39 7.60 3.46; H15 2.86 6.56 3.60; Si(s) 0.85 1.49 0.03; Si(s) -1.10 -1.28 0.01; Ru(s) 1.66 -1.11 -0.11; Ru(s) -1.82 1.32 -0.14; Ru(s) -0.09 3.79 -0.01; Ru(s) 1.62 6.07 -0.02"}}, "run_times": ["a search for a fragment's poses with the learned potential PET-MAD (79 atoms): 1,140 s on 16 vCPUs (Intel Xeon).", "a search for a step's saddles with the learned potential PET-MAD (79 atoms): 2,426 s on 16 vCPUs (Intel Xeon).", "rev-vdW-DF2 search for a saddle and its ends in our DFT code, with the learned potential PET-MAD choosing the steps, 4 runs (79 atoms): 665 to 10,773 s each on 16 vCPUs (AMD EPYC, Intel Xeon).", "rev-vdW-DF2 relaxation of a slab in our DFT code (64 atoms): 22 s on 16 vCPUs (AMD EPYC).", "rev-vdW-DF2 single point on a slab in our DFT code, with a search for lower electronic states, 3 runs (64 to 79 atoms): 13 to 242 s each on 16 vCPUs (AMD EPYC).", "r²SCAN+rVV10 single point on a slab in our DFT code, with a search for lower electronic states, 2 runs (64 to 79 atoms): 79 to 291 s each on 16 vCPUs (AMD EPYC).", "optB88-vdW single point on a slab in our DFT code, with a search for lower electronic states, 2 runs (64 to 79 atoms): 22 to 266 s each on 16 vCPUs (AMD EPYC).", "RPBE single point on a slab in our DFT code, with a search for lower electronic states, 2 runs (64 to 79 atoms): 19 to 305 s each on 16 vCPUs (AMD EPYC, Intel Xeon).", "searches for saddles and their ends with a learned potential, and not DFT (79 atoms): 54 s on one shared H100.", "rev-vdW-DF2 relaxation of a held top in our DFT code, with the learned potential PET-MAD choosing the steps (79 atoms): 225 s on 16 vCPUs (Intel Xeon).", "rev-vdW-DF2 force constants of an adsorbate by finite differences in our DFT code, 3 runs (79 atoms): 516 to 626 s each on 16 vCPUs (AMD EPYC)."]}